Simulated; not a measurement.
{"formula": "CdIn2S4", "space_group": "Fd-3m", "property": "the electronic and static permittivities, Born charges and optical vibrations at Γ", "method": {"name": "the dielectric response, starting from the crystal as relaxed in revPBE+D3", "program": "our DFT code", "run_in": "revPBE+D3", "as_run": ["Our DFT code calculated the response to a field and the vibrations at Γ by perturbation theory in revPBE+D3, for the relaxed crystal. The k-mesh may be coarse for the vibrations. It wasn't refined further, since a small error in their forces would change the static permittivity by under 4%."], "by_quantity": ["birefringence: revPBE+D3, of the electrons alone, at long wavelengths; in size", "refractive index: revPBE+D3, of the electrons alone, at long wavelengths"], "in_general": "Perturbation theory gives the electronic permittivity and, except in most magnets, the Born charges. Where it can't take the ground state's functional, another stands in. Harmonic vibrations give the ions' part. Against measurements, r²SCAN's electronic permittivity was typically 5% off (HSE06's 2%), at worst 31% high or 66% low, and the top frequency 3%. Across 120 crystals, r²SCAN's static permittivity was typically 4% off below 20, and 21% above. Our DFT code gives the electrons' response and force constants. A repeat uses VASP. Our own scripts take slopes where runs give only forces or Berry phases, impose symmetry and sum rules, find the modes, and apply Gonze and Lee's formulas.", "caveats": ["It is calculated as a normal spinel, with all the Cd on the tetrahedral sites. Real samples can be partly inverted."]}, "notes": ["Our DFT code calculated the response to a field and the vibrations at Γ by perturbation theory in revPBE+D3, for the relaxed crystal. The k-mesh may be coarse for the vibrations. It wasn't refined further, since a small error in their forces would change the static permittivity by under 4%."], "values": {"electronic_permittivity": 6.94, "static_permittivity": 12.9, "refractive_index": 2.634, "birefringence": 0, "lowest_optical_vibration_at_Γ_in_cm⁻¹": 46, "highest_vibration_at_Γ_without_the_longitudinal_shift_in_cm⁻¹": 361, "highest_vibration_at_Γ_with_the_longitudinal_shift_in_cm⁻¹": 361}, "structure": {"origin_choice": 2, "cell": {"a": 10.851}, "sites": [["Cd", "8a", 0.125, 0.125, 0.125], ["In", "16d", 0.5, 0.5, 0.5], ["S", "32e", 0.259, 0.259, 0.259]], "relaxed_in": "revPBE+D3", "starting_structure": "a measured one from the Crystallography Open Database"}, "notes_on_the_results": {"notes": ["Electronic permittivity ε∞, with the ions held: 6.94. Well below the gap and above the vibrations, the mean gives a refractive index of 2.634.", "Born charges in e, as means over directions: Cd +2.49, In +3.42 (principal values +2.98, +2.98 and +4.29), S −2.33 (principal values −2.79, −2.10 and −2.10).", "Static permittivity, with the ions free and the cell held: 12.9. Of the 5.97 that the ions add to the mean, 4.82 comes from the vibration at 216 cm⁻¹ (kinetic energy 68% S and 32% In) and 0.66 from that at 308 cm⁻¹ (87% S). The lowest vibration that adds 0.1 or more is at 64 cm⁻¹ (44% Cd, 41% In and 15% S), and adds 0.24. The polar vibrations' mean frequency, weighted by what each adds and taken over inverse squares, is 183 cm⁻¹.", "Optical vibrations at Γ, without the longitudinal shift, in cm⁻¹: 46 (×3), 64* (×3), 76 (×2), 92 (×3), 173* (×3), 176 (×3), 187, 188 (×2), 216* (×3), 230 (×3), 243 (×3), 276 (×2), 305 (×3), 308* (×3), 360, 361. Those marked * are infrared-active. The lowest one's kinetic energy is 85% In and 15% S, and the highest one's 100% S. With the field that a long polar wave brings, the polar vibrations reach 336 cm⁻¹ at most, so the highest frequency is still the 361 of one that isn't polar."]}, "run_times": {"this_calculation": ["Our DFT code, revPBE+D3 DFPT Γ-point phonons, permittivity and Born charges with their ground state (14 atoms, 4×4×4 k-mesh, 8×8×8 k-mesh for the field's response in a reduced basis): 66 s on 16 vCPUs (AMD EPYC)."]}}